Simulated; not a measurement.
{"formula": "ZnGeO3", "space_group": "R3c", "property": "point defect", "of": {"defect": "interstitial O"}, "method": {"name": "HSE06 supercell at one k-point, with the atoms held where r²SCAN left them after a search in PBEsol, and corrected for its size", "program": "VASP 6.6.1, with our DFT code for the band gap and the permittivities, and pydefect 0.10.1 for the correction"}, "notes": ["Charges from +2 to −2 were calculated, in a supercell of 80 atoms whose images lie 10.0 Å apart. There, at one mean-value k-point, away from Γ, VASP relaxed 16 defect structures with PBEsol, and then, with r²SCAN, the best at each charge that the defect held. A relaxation stops, often at its first step in the second functional, once it is predicted to gain under 4 meV more in the first or 8 meV in the second, and that gain is counted. One that runs out of steps may have up to 50 meV left. The size correction (after Kumagai and Oba) uses a static permittivity of 14 to 26 by axis.", "Each charge's spin was chosen at a k-point that splits degenerate levels, and in PBEsol unless another came close there, so a higher one may be the true one. Only its likeliest places were calculated, so a lower one may have been missed. Only the nearest neighbours are listed, so longer bonds may be left out.", "The remaining notes are on the crystal's structure and ground state.", "The gap of an oxide of Zn, Cd, In or tetravalent Sn in r²SCAN is often half the real one."], "caution": "Some of these results are doubtful; see the notes after them.", "values": {"host_band_gap_eV": 3.68, "stable_charges": [2, 1, 0, -2], "transition_levels": [{"charges": "+2/+1", "above_valence_band_eV": 0.11, "below_conduction_band_eV": 3.57}, {"charges": "+1/0", "above_valence_band_eV": 0.74, "below_conduction_band_eV": 2.94}, {"charges": "0/-2", "above_valence_band_eV": 3.28, "below_conduction_band_eV": 0.4}]}, "structure": {"cell": {"a": 5.016, "c": 13.051}, "sites": [["Zn", "6a", 0, 0, 0], ["Ge", "6a", 0, 0, 0.2238], ["O", "18b", 0.0542, 0.345, 0.2967]], "relaxed_in": "r²SCAN", "starting_structure": "a calculated one from the Open Quantum Materials Database"}, "ground_state": {"method": "r²SCAN", "program": "our DFT code", "energy_above_hull_meV_per_atom": 81, "magnetic_order": "none"}, "notes_on_the_results": {"notes": ["VASP then ran HSE06 on five of the defect's structures and on the perfect cell, with the atoms held. Those are the states that were stable in r²SCAN or might become so, and the hybrid hasn't tested any other charge. The valence-band top is the perfect cell's highest level, moved by r²SCAN's step from its k-point to the true top, and the gap of 3.7 eV is HSE06's by our DFT code.", "As the Fermi level rises through the gap, the defect's charge goes from +2 to +1, then 0, then −2. (+2/+1) lies 0.11 eV above the valence-band top and 3.57 eV below the conduction-band bottom. (+1/0) lies 0.74 eV above the valence-band top and 2.94 eV below the conduction-band bottom. (0/−2) lies 3.28 eV above the valence-band top and 0.40 eV below the conduction-band bottom. It takes more than one electron at once (negative U), and there the charge −1 lies 0.56 eV higher.", "Counting from the valence-band top, the study from r²SCAN's energies, in the same gap, has (+2/+1) at 0.71 eV; (+1/0) at 1.06 eV; (0/−2) at 3.20 eV.", "At a charge of −2, it has 2 Ge at 1.91 to 1.95 Å, 2 Zn at 1.97 to 2.05 Å and 3 O at 2.22 to 2.26 Å, and 2 O atoms have moved 0.6 to 0.8 Å away from it. At a charge of 0, it has 1 O at 1.46 Å. At a charge of +1, with one unpaired electron and 67% of the atoms' spin on two O, it has 1 O at 1.36 Å. At a charge of +2, it has 1 O at 1.34 Å.", "At a charge of +2, HSE06 leaves a force of 1.5 eV/Å, net of any in the perfect cell, on an atom, so that state might gain up to some tenths of an eV by relaxing.", "That near the valence-band top, and at so high a charge, (+2/+1) may not lie in the gap at all, given the error of the correction for the cell's size.", "HSE06 often makes so wide a gap too narrow, by a few tenths of an eV or, in the widest, by over 2 eV, so levels may lie further from one edge or both than is given, and one just inside the true gap may be missed.", "The remaining notes are on the crystal's structure and ground state.", "Another structure of this formula, one from the Materials Project in space group R-3, lies 65 meV per atom below the crystal."], "on_the_method": {"known_error": "This sort of defect wasn't checked systematically, but donors' levels deeper than 0.1 eV were 0.3 eV from measured ones on average, and anion vacancies' 0.5 eV."}}, "run_times": {"this_property": ["Our DFT code, r²SCAN single point (10 atoms, 98 k-points): 5 s on 4 vCPUs (Intel Xeon 6975P-C).", "Our DFT code, HSE06 single point (10 atoms, 98 k-points): 15 s on 16 vCPUs (AMD EPYC).", "Our DFT code, r²SCAN single point with band energies (10 atoms, 6×6×6 k-mesh, bands at 4 k-points): 7 s on 4 vCPUs (AMD EPYC).", "Our DFT code, r²SCAN DFPT Γ-point phonons, permittivity and Born charges with their ground state (10 atoms, 162 k-points, further k-points of its own for the field's response): 2.2 min on 4 vCPUs (AMD EPYC 7R43).", "pydefect, finite-size charge corrections, 19 runs: 2 to 3 s each on 4 vCPUs, summing to 42 s.", "Its runs, timed or not, include those on the perfect crystal, and the semilocal search for the defect's structures."]}}